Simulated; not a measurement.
{"formula": "K2IrBr2F4", "space_group": "C2/m", "property": "magnetic ground state among collinear orders", "method": {"name": "r²SCAN", "program": "The DFT code, and the DFT code for spin–orbit coupling, in r²SCAN's locally collinear form", "known_error": "On insulators without a U in our tests, it told rightly whether a magnet has a net moment or is an antiferromagnet in 124 of 135, missed measured ordered moments by 0.4 μB on average, and gave an order to 9 of 22 that really have none. Its competing phases and elements may have used any of our builds. Put on one zero, their energies agreed within 0.13 meV per atom in nine of ten, but about one magnetic run in fifty ended in another state."}, "notes": ["The moments are spins alone, and a site's is that within a sphere whose radius is about 0.4 of its atom's shortest bond. That holds only a third to three quarters of a 4d or 5d ion's spin.", "The values with spin–orbit coupling rest on a further run, with no atom moved and the spins started along c. All the others leave it out.", "The magnetic orders were compared without spin–orbit coupling, which is strong on Ir, and can change which is lowest."], "caution": "Some of these results are doubtful; see the notes after them.", "values": {"magnetic_order": "ferromagnetic", "kind_of_order_is_decided_in_this_method": false, "net_moment_μB_per_formula_unit": 1.0, "magnetisation_T": 0.058, "site_moments_μB": {"Ir": 0.53, "F": 0.06}, "with_spin_orbit": {"sizes_of_spin_moments_μB": {"Ir": 0.27}, "net_spin_moment_μB_per_formula_unit": 0.5}, "without_it_on_the_same_k_points": {"sizes_of_spin_moments_μB": {"Ir": 0.53}, "net_spin_moment_μB_per_formula_unit": 1.0}, "list_of_orders": [{"order": "spins opposed in half of the Ir–Ir pairs at 6.28 Å, half at 6.73 Å and none at 7.04 Å", "energy_meV_per_magnetic_atom": -0.1}, {"order": "spins opposed in half of the Ir–Ir pairs at 6.28 Å, half at 6.73 Å and all at 7.04 Å", "energy_meV_per_magnetic_atom": -0.1}, {"order": "parallel spins", "energy_meV_per_magnetic_atom": 0}, {"order": "spins opposed in none of the Ir–Ir pairs at 6.28 Å, all at 6.73 Å and all at 7.04 Å", "energy_meV_per_magnetic_atom": 0.0}, {"order": "spins opposed in all of the Ir–Ir pairs at 6.28 Å, none at 6.73 Å and all at 7.04 Å", "energy_meV_per_magnetic_atom": 0.0}]}, "structure": {"cell": {"a": 10.744, "b": 6.497, "c": 7.04, "beta": 125.26}, "sites": [["K", "4i", 0.2583, 0, 0.8171], ["Ir", "2a", 0, 0, 0], ["Br", "4i", 0.2708, 0, 0.3448], ["F", "8j", 0.0524, 0.2114, 0.8634]], "relaxed_in": "r²SCAN", "starting_structure": "a calculated one, made by putting other elements into a structure from the Materials Project or the Crystallography Open Database and relaxing it with the learned potential PET-OMat"}, "ground_state": {"method": "r²SCAN", "program": "The DFT code, and the DFT code for spin–orbit coupling, in r²SCAN's locally collinear form", "energy_above_hull_meV_per_atom": 21}, "notes_on_the_results": {"notes": ["By their coarse meshes of k-points, the list's energies can be several meV off.", "The lowest orders that were compared lie within 1 meV per magnetic atom of each other, so in this method the crystal would order only below about 10 K, if at all, unless other pairs of spins couple more strongly.", "The magnetic order is undecided, since the lowest states are too close to rank with confidence. One of them has opposed spins and no net moment, and the values are for another.", "No state is clearly lower than this one, of those found from seven collinear starts. The list's distances and energies, per Ir, are from rougher runs with fewer k-points, on the structure relaxed from parallel spins. With the full k-points, and relaxed only where that promised a gain, the best other state lies 0.1 meV per Ir lower. That is so slight that parallel spins are shown by convention. The gap depends on the order: in r²SCAN and on the same k-points, another state, with opposed spins and no net moment, has a gap that is 0.09 eV wider. The list leaves out further states, from +0.1 up.", "Without a U, the gap in r²SCAN of a compound with moments on an open d shell can be several times too narrow.", "The two runs' gaps are 0.61 eV with the coupling and 0.53 eV without it, and the gap that is given adds that change to the ground state's own. The spins' common axis was held where it started, and another may be lower in energy.", "With spin–orbit coupling, Ir's spin density can point many ways within each atom, and r²SCAN has no unique form for that. The run with it takes the locally collinear form, which follows the spin's direction at each point. The gap and Ir's spin can depend strongly on that choice, and on the code. The projected form, which is the DFT code's default and takes only the spin along one axis, tends to give narrower gaps, and the multicollinear form wider ones. None is known to be the most accurate.", "The integral of the spin density's size, whatever its direction, is 1.09 μB per formula unit with the coupling and 1.10 without it."]}}